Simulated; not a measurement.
{"formula": "ScAl", "space_group": "Pm-3m", "property": "relaxed structure and ground state", "method": {"name": "PBE", "program": "VASP 6.6.1", "in_general": "The crystal is relaxed with density functional theory in VASP, a plane-wave PAW code, using PBE, a GGA functional, with spin. DFT starts from a learned potential's guess (PET-MAD or PET-OMat) where that lies near the starting structure, and from the starting structure too where the guess goes far. A few collinear magnetic orders are tried wherever a moment survives, and the relaxation keeps the starting symmetry unless such an order lowers it. All this is at 0 K, for perfectly ordered crystals, without zero-point energy, spin–orbit coupling, a Hubbard U or long-range dispersion forces. VASP gives the energies, forces and stresses, and our own optimiser moves the atoms and the cell, with the stress corrected for the finite cutoff."}, "structure": {"cell": {"a": 3.379}, "sites": [["Sc", "1a", 0, 0, 0], ["Al", "1b", 0.5, 0.5, 0.5]], "relaxed_in": "PBE", "starting_structure": "a calculated one from the Materials Project", "before_relaxation": {"space_group": "Pm-3m", "cell": {"a": 3.37}, "sites": [["Sc", "1a", 0, 0, 0], ["Al", "1b", 0.5, 0.5, 0.5]]}}, "values": {"volume_Å3_per_atom": 19.29, "density_g_per_cm3": 3.1, "formation_energy_eV_per_atom": -0.452, "band_gap_eV": 0.0, "magnetic_order": "none"}, "notes_on_the_results": {"notes": ["Relaxed ScAl: space group Pm-3m, 2 atoms in the primitive cell, 19.29 Å³ per atom, 3.10 g/cm³", "Neighbours: Sc has 8 Al at 2.93 Å and 6 Sc at 3.38 Å. Al has 8 Sc at 2.93 Å [cube]. The shortest Al–Al distance is 3.38 Å.", "Formation energy: −0.452 eV per atom, from hcp Sc (space group P6_3/mmc) and fcc Al (space group Fm-3m).", "Magnetism: no moments. No lower state came from starting with parallel spins.", "Band gap (PBE): none, so it is a metal. The density of states at the Fermi level, averaged over about 0.1 eV, is 0.40 per eV per atom."]}, "run_times": {"this_calculation": ["VASP, PBE single point, 3 runs (2 atoms, light settings): from 7 s (11×11×11 k-mesh) to 15 s (11×11×11 k-mesh, spin-polarised) on 16 vCPUs, summing to 35 s.", "The learned potential PET-OMat, finite-difference Hessian to precondition DFT's relaxation, 2 runs (2 atoms): 8 s each on 4 vCPUs.", "VASP, PBE relaxation, 2 runs (2 atoms, 2 steps): 15 s (1,372 k-points) and 16 s (2,916 k-points) on 16 vCPUs.", "VASP, PBE single point with band energies (2 atoms, 1,024 k-points, bands at 118 k-points): 11 s on 16 vCPUs (Intel Xeon).", "Together these used 22 vCPU-minutes."]}}